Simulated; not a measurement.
{"formula": "ZrTi4Ni", "space_group": "P4/mmm", "property": "relaxed structure and formation energy", "method": {"name": "r²SCAN", "program": "dft", "known_error": "On alloys and other crystals with few anions or none in our tests, it missed measured formation enthalpies by 0.05 eV per atom and volumes by 1.5% on average. Its competing phases and elements may have used any of our builds. Put on one zero, their energies agreed within 0.13 meV per atom in nine of ten, but about one magnetic run in fifty ended in another state."}, "notes": ["A learned potential took the relaxation's first steps, and DFT finished it. No distortion of lower symmetry was looked for, except any that an order of spins or orbitals brings, so the crystal may be unstable against one.", "The hull is built from a list of measured and predicted phases of these elements, in the same method. Most of those were relaxed by a learned potential and then loosely by DFT, which in a few left the potential's cell as it was.", "In our tests the cohesive energies of 22 transition metals missed by 0.4 eV per atom on average, and a compound carries its elements' errors in proportion.", "The states at the Fermi level are averaged over about 0.1 eV.", "A label such as Ti1 counts that element's sites, in the structure's order.", "The formation energy is relative to ω-Zr (lower in r²SCAN than its usual form), ω-Ti (lower in r²SCAN than its usual form) and ferromagnetic fcc Ni.", "Our list of phases has no other structure of this formula, so none was compared."], "values": {"formation_energy_eV_per_atom": -0.093, "energy_above_hull_meV_per_atom": 63, "cohesive_energy_eV_per_atom": 4.94, "band_gap_eV": 0.0, "states_at_fermi_level_per_eV_per_atom": 0.97, "unenhanced_sommerfeld_coefficient_mJ_per_K2_per_mol_of_atoms": 2.3, "density_g_per_cm3": 5.6, "volume_Å3_per_atom": 16.88, "magnetic_order": "none", "dimensions_of_bonding": 3, "is_polar": false, "nearest_neighbours_Å": {"Ti–Ni": 2.6, "Ti–Ti": 2.81, "Zr–Zr": 2.98}, "neighbours": {"Zr": "4 Zr at 2.98 Å and 8 Ti at 3.14 Å [cuboctahedron]", "Ti1": "4 Ni at 2.60 Å and 9 Ti (4 at 2.81, 4 at 2.98 and 1 at 3.07 Å)", "Ti2": "8 Ti (4 at 2.81 and 4 at 2.98 Å) and 4 Zr at 3.14 Å", "Ni": "8 Ti at 2.60 Å and 4 Ni at 2.98 Å"}, "lowest_mixture_of_other_formulas": [{"formula": "ZrTiNi", "space_group": "Pnma", "share_of_atoms": 0.5, "formation_energy_eV_per_atom": -0.313, "structure_is_by_analogy": true}, {"formula": "Ti", "share_of_atoms": 0.5}], "energy_above_that_mixture_meV_per_atom": 63}, "structure": {"cell": {"a": 2.975, "c": 11.443}, "sites": [["Zr", "1a", 0, 0, 0], ["Ti", "2g", 0, 0, 0.3658], ["Ti", "2h", 0.5, 0.5, 0.2032], ["Ni", "1d", 0.5, 0.5, 0.5]], "relaxed_in": "r²SCAN", "before_relaxation": {"source": "a calculated one from the Alexandria database", "space_group": "P4/mmm", "cell": {"a": 2.999, "c": 11.357}, "sites": [["Zr", "1a", 0, 0, 0], ["Ti", "2g", 0, 0, 0.3642], ["Ti", "2h", 0.5, 0.5, 0.2013], ["Ni", "1d", 0.5, 0.5, 0.5]]}}, "notes_on_the_results": {"notes": ["No lower state came from starting with parallel or opposed spins."]}, "run_times": {"relaxation_and_ground_state": ["The learned potential PET-OMat, first guess at the structure, which DFT may not use (6 atoms): 10 s on 4 vCPUs (AMD EPYC).", "r²SCAN single point, 19 runs: from 7 s (6 atoms, 288 k-points, light settings) to 29 s (12 atoms, 144 k-points, spin-polarised, light settings) on 4 vCPUs (AMD EPYC), summing to 5.2 min.", "r²SCAN relaxation (6 atoms, 392 k-points, 5 steps): 15 s on 4 vCPUs (AMD EPYC).", "r²SCAN single point with band energies (6 atoms, 484 k-points, bands at 207 k-points): 15 s on 4 vCPUs (AMD EPYC).", "Together these used 24 vCPU-minutes."]}}